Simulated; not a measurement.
{"material": "amorphous SiO₂/largely crystalline HfO₂ with an oxide layer of 75% Li and 25% Sc", "family": "dipole layers between amorphous silica and largely crystalline hafnia", "design": {"dopant": "Li", "codopant": "Sc", "share": 25}, "added_cations_1e14_per_cm2": {"Li": 5.44, "Sc": 1.81}, "method": "Learned potentials made this structure. NEP89 quenched the two films, and PET-MAD relaxed them, and then, with every mass set to 25 u, melted the middle of the stack at 5000 K, held it at 3200 K for 4.5 ps, cooled it to 1400 K in 9 ps and then to 100 K, and relaxed it. r²SCAN at 500 eV (PAW, Γ point, dipole correction) then relaxed it for up to 12 steps, towards 0.12 eV/Å. Atoms tagged 0 stayed where the potentials put them, and those tagged 2 moved as one body. The undoped stacks' and crystalline oxides' values were calculated beforehand in the DFT code, with the same PAW files. A threshold shift is the vacuum step of a blank, which is the same stack with a layer of HfO₂, less this stack's.", "check_against_measurements": "This method missed its check: for six elements, differences between mean shifts were 0.32 V off, where 0.25 was allowed and predicting no change gives 0.44. That supports a large change's direction, and not its size. The other quantities are unchecked. No measured shift was compared for Li. Measured with Sc alone, in other stacks: −0.05 V for a whole film of its oxide, with fixed charge taken out (Adachi et al., ECS Transactions 11(4), 157, 2007).", "limits": "There is no silicon channel, gate metal or fixed charge, and the layer was put at the interface by hand. The potentials have no explicit long-range electrostatics. PET-MAD's energies favour large dipoles more than r²SCAN's do, so it probably exaggerates differences between layers. The slab's free faces can set its gap. The melt's height is fixed by an assumed volume for each oxide, which the added thickness mostly repeats.", "note": "This is one small glass. Its step scatters from glass to glass by 0.6 to 1.2 V, depending on the layer, so only the mean of many is a prediction. A state's shares are as the DFT code divides it among the atoms, and another division would give other shares.", "zero_of_the_shifts": "The blank only adds HfO₂ to HfO₂, which should shift nothing, yet its vacuum step lies 0.26 ± 0.05 V from that of the stack with no layer, for an unknown cause. So the zero of these shifts is unsure by about that much, and those from the blank were mostly more negative than the measured ones.", "threshold_shift_of_all_cells_V": {"mean": -0.676, "standard_error": 0.066, "cells": 127, "mean_from_the_stack_with_no_layer": -0.414}, "r2SCAN": {"vacuum_step_hafnia_less_silica_eV": -0.619, "slab_gap_eV": 4.125, "highest_filled_state_shares": {"O": 0.95, "Si": 0.0, "Hf": 0.05, "Li": 0.0, "Sc": 0.0}, "lowest_empty_state_shares": {"O": 0.28, "Si": 0.01, "Hf": 0.18, "Li": 0.01, "Sc": 0.51}, "threshold_shift_V": -1.007, "largest_force_left_eV_per_angstrom": 0.115, "dopants": {"Li": {"effective_coordination_number": 3.15, "oxygen_bond_angstrom": 1.991, "share_of_its_oxygens_on_Si": 0.67, "share_of_its_oxygens_on_Hf": 0.72}, "Sc": {"effective_coordination_number": 5.29, "oxygen_bond_angstrom": 2.114, "share_of_its_oxygens_on_Si": 0.33, "share_of_its_oxygens_on_Hf": 0.78}}, "Si_O_Si_bridges": 41, "oxygens_on_one_Si": 14, "O_O_bonds": 0}, "structure_from_the_learned_potentials": {"cell_angstrom": [10.5, 10.5, 28.0], "elements": "O Si O O O O O O O O O O O Si Si Si O O Si Si O O O O Si Si O Si Si O Si O Si O O O O Si O Si Si O O O Si O O O O O Si O O O O O O O Si O Si O Si O O Si Si Si Si O O O O Hf O O O Hf O O O Hf O O Hf O O Hf Hf O O Hf O O O O Hf O O O O Hf Hf O Hf O Hf Hf O Hf O O O Hf O O Hf O O Hf O O O Hf Hf O Hf O O O O Hf Hf O O Hf O O O O O Hf O O O O O Li Li Li O O Sc Li Sc O Li Li", "tags": "10011000111011110011001000001110011011000111110101101001111000011100110012112122211122112221111112212122222121121222112122112111221221122111222111111111111111", "positions_angstrom": [[0.804, 9.514, 14.601], [8.002, 7.991, 6.2], [7.133, 3.147, 7.571], [8.002, 6.487, 9.609], [1.478, 8.274, 9.575], [8.863, 3.274, 5.663], [6.727, 7.056, 5.814], [1.797, 2.548, 8.65], [7.781, 3.124, 12.204], [1.932, 7.233, 16.708], [7.532, 9.239, 14.313], [3.029, 1.208, 6.736], [9.404, 0.275, 13.389], [7.833, 0.173, 13.592], [1.761, 2.044, 12.037], [2.892, 6.754, 15.479], [7.755, 9.486, 5.538], [6.931, 1.698, 5.314], [5.987, 6.084, 12.234], [4.521, 0.561, 11.899], [6.109, 5.636, 7.946], [7.339, 0.576, 7.675], [0.624, 2.362, 10.841], [2.779, 5.827, 8.552], [5.842, 5.8, 6.359], [6.678, 1.872, 8.441], [9.803, 2.257, 8.119], [6.895, 0.259, 6.116], [4.668, 8.906, 9.601], [9.814, 4.537, 13.018], [8.188, 4.4, 13.144], [10.271, 7.116, 8.331], [10.006, 3.238, 6.8], [5.343, 2.011, 11.933], [2.187, 5.924, 14.261], [5.298, 10.439, 6.118], [5.711, 5.776, 10.643], [6.945, 1.933, 11.55], [10.113, 4.796, 7.246], [2.876, 5.554, 6.952], [8.895, 7.682, 8.99], [7.133, 2.014, 9.956], [1.207, 1.062, 13.215], [5.972, 8.028, 9.234], [0.355, 10.146, 13.208], [3.034, 1.154, 11.544], [8.03, 8.326, 7.785], [1.861, 6.013, 11.016], [1.516, 6.285, 6.367], [7.348, 0.445, 12.049], [0.416, 9.287, 10.207], [4.183, 9.732, 8.284], [5.036, 5.163, 13.183], [0.881, 2.665, 6.151], [4.234, 6.1, 6.228], [9.385, 8.759, 10.073], [0.661, 9.424, 11.811], [4.928, 10.051, 10.721], [2.382, 6.896, 9.806], [3.01, 3.944, 6.759], [10.464, 6.344, 6.907], [6.355, 4.455, 5.544], [4.367, 0.51, 7.322], [5.695, 7.592, 12.721], [0.492, 0.221, 9.423], [6.391, 6.456, 9.332], [2.219, 2.569, 7.07], [7.271, 3.165, 5.958], [0.473, 1.825, 9.252], [3.727, 7.74, 10.197], [9.401, 7.14, 5.901], [5.075, 1.674, 8.224], [4.094, 5.868, 16.107], [9.122, 10.115, 22.258], [3.58, 8.118, 14.916], [9.184, 2.762, 17.255], [5.621, 8.651, 20.864], [9.297, 6.54, 18.488], [2.121, 0.874, 20.678], [2.122, 3.4, 20.866], [7.372, 0.908, 22.634], [5.213, 1.237, 15.169], [6.25, 7.378, 16.107], [7.328, 7.012, 18.879], [7.37, 7.533, 21.154], [3.87, 6.159, 22.625], [2.236, 2.132, 17.093], [5.454, 8.579, 14.446], [2.122, 10.116, 22.259], [3.873, 8.967, 22.685], [9.12, 0.869, 20.675], [5.65, 0.607, 18.609], [9.13, 0.099, 16.647], [7.6, 4.221, 14.638], [0.649, 2.649, 15.259], [3.326, 0.617, 15.209], [0.552, 3.498, 17.338], [3.872, 0.909, 22.629], [2.122, 8.649, 20.867], [3.93, 10.067, 18.429], [5.622, 6.125, 20.673], [2.012, 6.262, 18.53], [3.871, 2.284, 21.158], [9.121, 3.394, 20.869], [5.622, 4.868, 22.254], [7.368, 3.719, 22.684], [3.87, 7.535, 21.156], [0.808, 4.407, 14.315], [7.37, 8.967, 22.681], [2.33, 0.788, 18.609], [5.735, 9.922, 16.023], [0.373, 3.716, 22.684], [7.283, 1.969, 19.091], [5.622, 10.118, 22.258], [9.123, 8.646, 20.866], [0.369, 6.157, 22.634], [8.955, 1.16, 18.396], [2.496, 4.481, 17.912], [9.125, 6.118, 20.673], [1.475, 0.794, 15.549], [2.116, 6.123, 20.675], [3.872, 3.718, 22.684], [0.1, 5.039, 18.605], [7.788, 9.149, 16.536], [0.371, 7.529, 21.159], [1.46, 10.132, 17.207], [5.604, 6.527, 17.916], [0.395, 1.867, 18.983], [0.372, 8.966, 22.686], [7.371, 6.16, 22.626], [3.937, 2.13, 19.064], [2.121, 4.867, 22.257], [7.37, 2.281, 21.16], [0.401, 7.555, 19.057], [3.88, 7.068, 18.866], [0.372, 2.281, 21.158], [5.621, 3.401, 20.864], [9.14, 7.728, 16.892], [7.289, 9.947, 18.33], [5.787, 4.66, 17.412], [5.624, 0.875, 20.677], [9.122, 4.866, 22.258], [0.369, 0.906, 22.63], [5.5, 1.823, 17.041], [7.188, 1.35, 14.504], [0.197, 5.017, 16.02], [4.605, 3.222, 15.115], [4.073, 3.571, 13.187], [0.446, 8.577, 16.457], [8.232, 2.66, 15.635], [7.553, 5.741, 12.503], [4.896, 10.369, 13.336], [4.103, 3.361, 17.366], [2.974, 6.083, 12.518], [5.713, 4.861, 15.213], [2.105, 3.459, 12.732], [0.685, 4.612, 11.26], [3.288, 9.249, 16.765]]}, "structure_after_r2SCAN": {"cell_angstrom": [10.5, 10.5, 28.0], "elements": "O Si O O O O O O O O O O O Si Si Si O O Si Si O O O O Si Si O Si Si O Si O Si O O O O Si O Si Si O O O Si O O O O O Si O O O O O O O Si O Si O Si O O Si Si Si Si O O O O Hf O O O Hf O O O Hf O O Hf O O Hf Hf O O Hf O O O O Hf O O O O Hf Hf O Hf O Hf Hf O Hf O O O Hf O O Hf O O Hf O O O Hf Hf O Hf O O O O Hf Hf O O Hf O O O O O Hf O O O O O Li Li Li O O Sc Li Sc O Li Li", "tags": "10011000111011110011001000001110011011000111110101101001111000011100110012112122211122112221111112212122222121121222112122112111221221122111222111111111111111", "positions_angstrom": [[0.732, 9.515, 14.515], [8.002, 7.991, 6.2], [7.133, 3.147, 7.571], [7.994, 6.496, 9.608], [1.502, 8.29, 9.481], [8.863, 3.274, 5.663], [6.727, 7.056, 5.814], [1.797, 2.548, 8.65], [7.642, 3.213, 12.176], [1.768, 7.284, 16.57], [7.43, 9.26, 14.226], [3.029, 1.208, 6.736], [9.333, 0.217, 13.226], [7.763, 0.182, 13.512], [1.69, 2.056, 11.977], [2.758, 6.806, 15.371], [7.755, 9.486, 5.538], [6.931, 1.698, 5.314], [5.894, 6.172, 12.178], [4.444, 0.605, 11.827], [6.109, 5.636, 7.946], [7.339, 0.576, 7.675], [0.541, 2.343, 10.798], [2.779, 5.827, 8.552], [5.842, 5.8, 6.359], [6.678, 1.872, 8.441], [9.803, 2.257, 8.119], [6.895, 0.259, 6.116], [4.663, 8.915, 9.599], [9.709, 4.602, 12.906], [8.088, 4.496, 13.082], [10.271, 7.116, 8.331], [10.006, 3.238, 6.8], [5.252, 2.064, 11.857], [2.078, 5.967, 14.151], [5.298, 10.439, 6.118], [5.663, 5.792, 10.598], [6.864, 1.988, 11.524], [10.113, 4.796, 7.246], [2.876, 5.554, 6.952], [8.895, 7.682, 8.99], [7.123, 2.066, 9.942], [1.12, 1.073, 13.142], [5.967, 8.042, 9.222], [0.305, 10.127, 13.115], [2.953, 1.173, 11.454], [8.03, 8.326, 7.785], [1.826, 6.049, 10.984], [1.516, 6.285, 6.367], [7.251, 0.49, 11.988], [0.444, 9.288, 10.14], [4.183, 9.732, 8.284], [4.924, 5.265, 13.114], [0.881, 2.665, 6.151], [4.234, 6.1, 6.228], [9.405, 8.768, 10.05], [0.711, 9.423, 11.734], [4.907, 10.088, 10.681], [2.382, 6.912, 9.781], [3.01, 3.944, 6.759], [10.464, 6.344, 6.907], [6.355, 4.455, 5.544], [4.367, 0.51, 7.322], [5.586, 7.688, 12.606], [0.522, 0.21, 9.344], [6.384, 6.47, 9.319], [2.219, 2.569, 7.07], [7.271, 3.165, 5.958], [0.466, 1.813, 9.224], [3.719, 7.754, 10.197], [9.401, 7.14, 5.901], [5.075, 1.674, 8.224], [3.941, 5.912, 16.023], [8.925, 10.186, 22.102], [3.462, 8.162, 14.812], [9.015, 2.803, 17.099], [5.425, 8.723, 20.709], [9.102, 6.572, 18.342], [1.925, 0.946, 20.522], [1.926, 3.471, 20.71], [7.175, 0.98, 22.478], [5.112, 1.306, 15.053], [6.089, 7.403, 15.98], [7.136, 7.122, 18.728], [7.174, 7.604, 20.998], [3.673, 6.23, 22.47], [2.083, 2.189, 16.95], [5.331, 8.629, 14.364], [1.925, 10.188, 22.103], [3.676, 9.038, 22.53], [8.923, 0.94, 20.519], [5.496, 0.678, 18.469], [9.007, 0.119, 16.524], [7.502, 4.32, 14.576], [0.529, 2.702, 15.118], [3.23, 0.66, 15.133], [0.379, 3.54, 17.199], [3.675, 0.98, 22.473], [1.925, 8.721, 20.711], [3.777, 10.145, 18.281], [5.426, 6.197, 20.517], [1.815, 6.316, 18.388], [3.675, 2.355, 21.003], [8.925, 3.466, 20.714], [5.425, 4.94, 22.099], [7.172, 3.79, 22.528], [3.673, 7.606, 21.0], [0.693, 4.467, 14.206], [7.174, 9.038, 22.525], [2.173, 0.846, 18.47], [5.631, 9.987, 15.913], [0.176, 3.787, 22.528], [7.107, 2.05, 18.935], [5.426, 10.189, 22.102], [8.926, 8.717, 20.71], [0.172, 6.228, 22.478], [8.779, 1.219, 18.256], [2.315, 4.537, 17.771], [8.928, 6.19, 20.518], [1.375, 0.849, 15.43], [1.919, 6.194, 20.52], [3.676, 3.79, 22.528], [-0.089, 5.08, 18.457], [7.655, 9.19, 16.448], [0.174, 7.601, 21.004], [1.313, 10.183, 17.078], [5.408, 6.58, 17.812], [0.222, 1.933, 18.83], [0.176, 9.037, 22.53], [7.174, 6.231, 22.47], [3.762, 2.203, 18.916], [1.924, 4.938, 22.102], [7.174, 2.353, 21.004], [0.197, 7.601, 18.9], [3.678, 7.137, 18.727], [0.175, 2.352, 21.002], [5.425, 3.472, 20.708], [8.983, 7.741, 16.743], [7.151, 10.033, 18.217], [5.639, 4.72, 17.311], [5.428, 0.946, 20.521], [8.925, 4.938, 22.102], [0.173, 0.978, 22.474], [5.338, 1.902, 16.914], [7.126, 1.373, 14.415], [0.032, 5.07, 15.879], [4.496, 3.287, 14.969], [4.007, 3.636, 13.058], [0.291, 8.623, 16.32], [8.119, 2.712, 15.474], [7.459, 5.85, 12.469], [4.784, 10.433, 13.266], [3.93, 3.425, 17.233], [2.945, 6.134, 12.476], [5.6, 4.936, 15.132], [2.027, 3.482, 12.636], [0.667, 4.637, 11.218], [3.116, 9.292, 16.652]]}, "run_times": ["melt and quench of 2 cells with the learned potential PET-MAD, 64 runs (158 atoms): 2,094 to 6,253 s each on 4 vCPUs (AMD EPYC, Intel Xeon).", "r²SCAN relaxation, 127 runs (158 atoms): 86 to 1,004 s each on 16 vCPUs (AMD EPYC, Intel Xeon).", "HSE06 single point, 4 runs (158 atoms): 359 to 595 s each on 16 vCPUs (AMD EPYC, Intel Xeon)."]}